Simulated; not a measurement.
{"formula": "Np(BF4)3", "space_group": "P6_3/m", "property": "magnetic ground state among collinear orders", "method": {"name": "r²SCAN", "program": "dft", "known_error": "On compounds of Ce, Yb and the actinides in our tests, it told rightly whether a magnet has a net moment or is an antiferromagnet in 29 of 41, and gave moments to 30 of 43 that have no magnetic order."}, "notes": ["The moments are spins alone, and a site's is that within a sphere whose radius is about 0.4 of its atom's shortest bond.", "The values with spin–orbit coupling rest on a further run, with no atom moved and the spins started along c. All the others leave it out. A small change in an actinide's spin doesn't show that the coupling matters little.", "A partly filled 5f shell has several states in r²SCAN, and a calculation can end in one that is up to 0.1 eV per atom above the lowest, with another gap and another ranking of the magnetic orders.", "The moments on neptunium are the spins alone, without the orbital moment, which opposes the spin and is usually as large or larger. The real moments on neptunium, and their order, may be quite different, or they may vanish.", "The fillings of the 5f orbitals in these states weren't compared, so some of the difference between them may not be a coupling of the spins.", "r²SCAN puts the filled 5f levels of neptunium too high and the empty ones too low, so the real gap may be much wider than r²SCAN's, as it was by 1.5 to 2 eV in our tests of three dioxides.", "With spin–orbit coupling a gap in r²SCAN is usually too narrow, so it needn't be nearer the real one than the gap without."], "caution": "Some of these results are doubtful; see the notes after them.", "values": {"magnetic_order": "antiferromagnetic", "kind_of_order_is_decided_in_this_method": true, "net_moment_μB_per_formula_unit": 0.0, "site_moments_μB": {"Np": [3.56, -3.56]}, "with_spin_orbit": {"sizes_of_spin_moments_μB": {"Np": 3.44}}, "without_it_on_the_same_k_points": {"sizes_of_spin_moments_μB": {"Np": 3.56}}, "list_of_orders": [{"order": "the ground state's order (spins opposed in all of the Np–Np pairs at 5.89 Å and half at 5.98 Å)", "energy_meV_per_magnetic_atom": -195}, {"order": "parallel spins", "energy_meV_per_magnetic_atom": 0}, {"order": "spins opposed in none of the Np–Np pairs at 5.89 Å and 1/3 at 5.98 Å", "energy_meV_per_magnetic_atom": 0.0}, {"order": "spins opposed in none of the Np–Np pairs at 5.89 Å and 2/3 at 5.98 Å", "energy_meV_per_magnetic_atom": 0.1}]}, "structure": {"cell": {"a": 9.046, "c": 5.868}, "sites": [["Np", "2c", "1/3", "2/3", 0.25], ["B", "6h", 0.3843, 0.093, 0.25], ["F", "6h", 0.0246, 0.4716, 0.25], ["F", "6h", 0.2146, 0.0132, 0.25], ["F", "12i", 0.2001, 0.743, 0.5554]], "relaxed_in": "r²SCAN", "starting_structure": "a calculated one from the Alexandria database"}, "ground_state": {"method": "r²SCAN", "program": "dft", "energy_above_hull_meV_per_atom": 0}, "notes_on_the_results": {"notes": ["By their coarse meshes of k-points, the list's energies can be several meV off.", "Spins are opposed in all of the Np–Np pairs at 5.87 Å and in half at 5.99 Å. The spins form (001) layers 2.9 Å apart, two up and two down.", "This is the lowest state found from five collinear starts. The list's distances and energies, per Np, are from rougher runs with fewer k-points, on the structure relaxed from parallel spins. With the two compared states relaxed and with the full k-points, this state lies 199 meV per Np below parallel spins. The list leaves out further states, from +0.1 up.", "In its magnetic order, a distortion shifts atoms by up to 0.02 Å, which is averaged out in the structure that is given.", "The ground state's band edges weren't searched for again with spin–orbit coupling, so its gap with that may be too wide."]}}